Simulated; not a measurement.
{"formula": "Ir3Zn2Ga", "space_group": "Cmmm", "property": "optical response and colour of a metal", "method": {"name": "r²SCAN", "program": "dft", "known_error": "In our tests on 21 metals, its reflectance near 633 nm missed the measured one by 4 percentage points in the median, but by 19 to 28 in copper, TiN and AuAl₂, and in an earlier test by 38 in VN."}, "notes": ["The spectrum is that of independent particles, without local fields or spin–orbit coupling. The free electrons' damping isn't calculated, but taken as 0.1 eV. The transitions between bands are smeared by 0.1 eV, and their lifetimes, which would smooth peaks and dips, are left out.", "A reflectance is a flat surface's at normal incidence, and the colour is that of its mirror reflection in daylight. They and ε are means over polarisations. The film is free-standing and has that mean ε, and the sunlight is AM1.5G. The sphere is far smaller than the wavelength, and a value for a range is a mean over photon energy. The dip is the lowest clear local minimum from 390 to 750 nm, and its place is only rough.", "The lowest plasmon is taken as the first energy at which ε₁ rises through zero with an ε₂ under 2, or under 5 if that zero is sharp. The strongest peak of energy loss can lie far higher. Over 8 eV ε₁ often grazes zero, so the plasmon can be many eV wide, and another zero could have counted. Its energy hasn't been tested against measurement."], "values": {"unscreened_plasma_energy_of_free_electrons_eV": 7.13, "least_unscreened_plasma_energy_over_polarisations_eV": 7.06, "polarisation_of_plasmon_and_onset": "none, as they are those of the mean ε", "lowest_plasmon_eV": 20.05, "interband_onset_eV": null, "reflectance_percent": {"450 nm": 45, "550 nm": 41, "633 nm": 38, "650 nm": 38}, "permittivity_at_633_nm": {"ε1": 1.6, "ε2": 9.2}, "dip_in_reflectance": {"wavelength_nm": 650, "reflectance_percent": 37}, "interband_ε2": {"0.5 eV": 34, "0.75 eV": 15, "1 eV": 8.2, "1.25 eV": 5.5, "1.5 eV": 4.9, "2 eV": 9.1, "3 eV": 12, "5 eV": 5.9}, "colour_CIELAB": {"L*": 70, "a*": -1, "b*": -5, "C*": 5}, "sunlight_absorbed_by_an_opaque_piece_percent": 37, "daylight_through_a_10_nm_film_percent": 37, "width_of_hyperbolic_range_eV": 0.0, "absorption_of_a_small_sphere_in_water_um2_per_um3": {"400 to 700 nm": 19, "700 to 1350 nm": 8.7}, "mean_interband_ε2_from_800_to_2500_nm": 11}, "structure": {"cell": {"a": 4.252, "b": 12.759, "c": 6.013}, "sites": [["Ir", "4k", 0, 0, 0.2502], ["Ir", "8n", 0, 0.3319, 0.2537], ["Zn", "2b", 0.5, 0, 0], ["Zn", "2c", 0.5, 0, 0.5], ["Zn", "4i", 0, 0.1668, 0], ["Ga", "4j", 0, 0.1638, 0.5]], "relaxed_in": "r²SCAN", "starting_structure": "a calculated one from the Alexandria database"}, "ground_state": {"method": "r²SCAN", "program": "dft", "energy_above_hull_meV_per_atom": 16, "magnetic_order": "none"}, "notes_on_the_results": {"notes": ["The free electrons' plasma energy is 7.13 eV (7.2 along a, 7.1 along b and 7.1 along c). The mean ε₁ first rises through zero at 1.86 eV, but with an ε₂ of 7.9 that is too damped to count as a plasmon. The lowest zero that is sharp, or has little loss, is the plasmon at 20.05 eV.", "Up to 8 eV, the mean ε₂ of the transitions between bands has a local peak of 14 at 2.6 eV. It is already over 1 at 0.3 eV, the lowest energy that is looked at, so no onset is given. A clear window, in which it stays under 1 just above the plasmon, is looked for only where the plasmon lies under 5 eV.", "Between 0.5 and 5 eV, a small sphere of it in water absorbs with its most prominent peak at 4.96 eV, where its cross-section for each volume is 64 μm² per μm³ and ε is 0.11 + 6.0i for the polarisation that absorbs most. The sphere's plasmon needs ε₁ near −3.5 and a small ε₂.", "From 4.82 eV to 4.92 eV, ε₁ is negative for one polarisation and positive for another. But to count as hyperbolic it has to be larger in size than ε₂ in both, and no such range is 0.05 eV wide. Within that stretch it comes nearest at 4.86 eV, where ε is −0.17 + 6.4i along a, −0.15 + 6.4i along b and 0.16 + 6.2i along c."]}, "run_times": {"this_property": ["r²SCAN single point with independent-particle optics (12 atoms, 420 k-points, 172 bands, k·p interpolation between the k-points): 2.7 min on 4 vCPUs (Intel Xeon)."]}}